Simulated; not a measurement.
{"property": "binding of a point defect to a dislocation", "host": "AlAs", "host_structure": "zinc-blende", "dislocation": "perfect 60° dislocation", "burgers_vector": "1/2⟨110⟩, 4.02 Å long", "line": "⟨110⟩", "glide_plane": "{111}", "core": "Al core", "form": "glide set, with a 5/7 ring and a single period (rings as seen along the line)", "defect": "Zn in place of Al", "series": ["Substitutes for Al, and its vacancy, at the perfect 60° dislocation (Al core) in AlAs, by defect", "Zn in place of Al at the dislocations of AlAs, by dislocation"], "definition": "The defect's energy in the perfect crystal less that at its best place found at the core, each over the same cell without it, so that a positive value means attraction. The defect is defined by the atoms added and removed, and may take any shape. The main value has the Fermi level at the middle of each method's own gap, and on each side the charge that HSE06 makes stable there, among those found. The cores' own bands keep their filling.", "cell": "A periodic cell of 576 atoms, 16.1 Å long along the line, has two straight dislocations of opposite sign. Each lies 20 Å from the nearest other, and the cell was strained to cancel its mean stress, except along the line. They were begun undissociated, and the cell is too small for widely split partials. The two cores are chemically unlike, and can carry opposite charges, which shifts each one's electrostatic potential. One dislocation takes the defect.", "method": "Plane-wave PAW DFT in our DFT code, at 0 K, with no vibrations or spin–orbit coupling. Every run has a cutoff of 330 eV (the middle of its fade, and below the program's default for many elements), with our DFT code's larger frozen core for As, and Gaussian smearing of 0.01 eV. r²SCAN relaxed the structures, at its own lattice. The values in HSE06 and a dielectric-dependent r²SCAN hybrid (12.1% exact exchange, which is 1/ε∞ in r²SCAN) are single points on those. Each supercell's energy follows our DFT code's search for lower electronic states, magnetic ones included. The reference is a perfect supercell of 576 atoms with the same length along the line. Forces are under 0.02 eV/Å, at the k-point (¼, ¼, ¼). Charged cells have Kumagai and Oba's correction, with r²SCAN's static permittivity (a mean of 10.3), and the two cells are aligned by the potential at the atoms farthest from the cores. A charge counts only where our own test finds its carriers bound to the defect, and not spread through the cell or along a core. A carrier that only a hybrid's own relaxation would trap is missed.", "search": "At the core the learned potential PET-MAD made 56 relaxations, from unlike sites and from random leaps. At each charge of the main search another learned potential relaxed 36 starts. DFT relaxed 26 structures: the lowest of those and some sites picked for their strain or bonding, and at other charges its own lowest and some with a bond opened. The perfect crystal was searched likewise, with 6 in DFT.", "known_errors": "This kind of calculation missed its small check against measurements. In Si, r²SCAN binds neutral O 44% and neutral B 90% more strongly than measured, and neutral Au 53% more weakly, though measurements average over sites. A weaker check of sites, mostly against images of nitride alloys, passed with 9 of 10: in eight cases in GaN, AlN and diamond (four from one experiment) r²SCAN puts the solute on the observed side of the core, as its size alone would, and in GaN it picks the dislocation that gathers more Al, but not the one that gathers more Mg. Binding energies in other hosts, and the charge levels, are unchecked. In 15 repeats, a cell with 1.8 times the atoms changed r²SCAN's binding by 0.025 eV (3%) on average, and by up to 0.08 eV (20%) for a charged dopant in GaAs. In 5, a longer line changed it by 0.016 eV (1%) on average. In 29 random cases, two searches from different seeds, one twice as wide and neither with exchanges of atoms, gave main values within 0.05 eV in 25. For a vacancy and an interstitial in SiC they differed by 0.6 and 0.7 eV (19 and 66%). In 6 cases the energy at some charge differed by over 0.1 eV, so the other charges and the levels are less sure. On 67 bindings in 14 semiconductors, r²SCAN in VASP differed by 0.024 eV (2%) on average, and at most by 0.18 eV (43%), for Cu in InP. That leaves out five in which VASP ended in another spin state, and those in which it gave no value. In 58 tests of r²SCAN, PBEsol and RPBE on small cells, these settings gave forces within 0.5% of those at 600 eV with the default cores.", "doubts": ["A charged defect's binding here includes the electrostatic potential of a charged line, which depends on the distance to the other core, and in a real crystal on its screening."], "charge": {"at_the_core": -1, "in_the_perfect_crystal": -1}, "binding_energy_eV": {"r²SCAN": 0.85, "HSE06": 0.8, "dielectric-dependent r²SCAN hybrid": 0.82}, "agreement": "All find attraction. They span 0.05 eV, or 6% of their mean size.", "by_charge": {"+3": {"r²SCAN at the core": "leaves holes in a band", "r²SCAN in the perfect crystal": "not calculated"}, "+1": {"r²SCAN at the core": "2 As + 2 Al at 2.34–2.62 Å, 0.0 μB", "r²SCAN in the perfect crystal": "leaves holes in a band"}, "0": {"r²SCAN at the core": "2 As + 2 Al at 2.35–2.72 Å, 1.0 μB", "r²SCAN in the perfect crystal": "4 As at 2.44–2.47 Å, 0.9 μB", "binding_eV": {"r²SCAN": 1.21, "HSE06": 1.29}}, "−1": {"r²SCAN at the core": "2 As + 2 Al at 2.37–2.88 Å, 0.0 μB", "r²SCAN in the perfect crystal": "4 As at 2.45 Å, 0.0 μB", "binding_eV": {"r²SCAN": 0.85, "HSE06": 0.8}}}, "charge_levels": {"about": "Transitions between the charges that count, in eV above the perfect crystal's valence edge, so with no shallow, hydrogen-like ones. HSE06 has only the charges that r²SCAN makes stable, or nearly so, in or near its gap, at the core or in the crystal. The core's are given only within the window in which the clean core stays neutral, as judged by the clean array's bands and by opening or forming a bond to trap two carriers, with like trials of one.", "r²SCAN": {"crystal's_gap": 1.81, "in_the_perfect_crystal": {"0/−1": 0.1}, "window": [0.4, 1.21], "at_the_core": {"0/−1": 0.46}, "binding_eV_with_the_Fermi_level_at_the_window's_ends": [0.91, 0.85]}, "HSE06": {"crystal's_gap": 2.09, "in_the_perfect_crystal": {"0/−1": 0.12}, "window": [0.43, 1.48], "at_the_core": {"+1/−1": 0.62}, "binding_eV_with_the_Fermi_level_at_the_window's_ends": [1.19, 0.8]}}, "by_place": {"about": "r²SCAN's binding at each unlike place that it relaxed, with the charge −1 there and in the perfect crystal.", "columns": ["x from the core's middle (Å)", "y", "the clean site's volume (% over the crystal's)", "nearest atoms", "binding (eV)"], "rows": [[-0.2, 0.9, 18.6, "2 As + 2 Al at 2.37–2.88 Å", 0.85], [-1.4, -2.7, 8.4, "4 As at 2.47–2.58 Å", 0.39], [2.2, 0.8, 0.7, "3 As + 1 Al at 2.37–2.52 Å", 0.35], [-3.3, 0.6, -1.7, "4 As at 2.41–2.55 Å", 0.33], [-1.6, 3.9, -6.5, "4 As at 2.40–2.62 Å", 0.25], [-0.3, 1.0, 18.6, "2 As + 2 Al at 2.36–2.65 Å", 0.17], [-9.5, -9.4, 0.1, "4 As at 2.45–2.46 Å", -0.02, "between the dislocations"]]}, "structures_in_r²SCAN": {"about": "Of the main states. Atoms are given in Å from the guest, with z along the line, and at the core y normal to {111}. The crystal's nearest neighbours are 2.46 Å apart. A Löwdin charge depends on its basis, and suits only a comparison of the two places.", "clean_core": {"period_ang": 4.02, "in_8.03_ang_of_line": {"rings_of_3_4_5_or_7_atoms": {"5": 2, "7": 6}, "atoms_without_their_four_usual_neighbours": {"Al bonded to 1 Al and 2 As": 2, "Al bonded to 1 Al and 3 As": 2}}, "shortest_and_longest_bonds_ang": {"Al–As": [2.38, 2.64], "Al–Al": [2.53, 2.53]}, "least_and_greatest_bond_angle_deg": [92, 141]}, "at_the_core": {"ang_from_the_core's_middle": 1.0, "side": "the extra half-plane's (compressed)", "clean_site's_Voronoi_volume_percent_over_the_crystal's": 18.6, "clean_site's_neighbours": {"Al": 1, "As": 2}, "electron's_potential_energy_at_the_clean_site_over_the_far_atoms'_eV": -0.04, "nearest_atoms": "2 As + 2 Al at 2.37–2.88 Å", "ang_off_its_site": 0.41, "host_atoms_that_moved_over_0.3_bonds": 1, "Lowdin_charge_e": 1.17, "moment_added_to_the_cell_muB": 0.0, "charge_correction_eV": 0.07, "atoms": ["Zn 0.00 0.00 0.00", "As -1.92 -1.22 -0.66", "As -0.22 2.10 -1.30", "Al 2.43 -0.13 0.53", "Al 0.23 -0.04 2.87", "Al -1.38 3.04 0.66", "Al -3.17 -0.41 1.26", "As -0.31 2.32 2.69", "As 3.02 2.23 0.57", "As 3.25 -1.17 -1.62", "Al -1.25 -3.59 -0.32", "Al 1.96 3.06 -1.43", "As -1.88 -1.19 3.28", "Al -3.12 -0.37 -2.69", "As -3.57 2.03 0.96", "Al 0.04 0.09 -4.39", "Al 2.43 -0.15 -3.66"]}, "in_the_perfect_crystal": {"nearest_atoms": "4 As at 2.45 Å", "ang_off_its_site": 0.0, "host_atoms_that_moved_over_0.3_bonds": 0, "Lowdin_charge_e": 1.26, "moment_added_to_the_cell_muB": 0.0, "charge_correction_eV": 0.08, "atoms": ["Zn 0.00 0.00 0.00", "As 1.16 -0.82 2.00", "As 1.16 -0.82 -2.00", "As 0.00 2.45 0.00", "As -2.31 -0.82 0.00", "Al 0.02 -0.02 3.99", "Al 2.28 3.28 0.00", "Al -2.33 -3.25 0.00", "Al 3.45 -0.02 2.02", "Al -1.14 3.28 1.98", "Al 0.02 -0.02 -3.99", "Al 1.16 -3.25 2.02", "Al -1.14 3.28 -1.98", "Al 3.45 -0.02 -2.02", "Al -3.47 -0.02 1.98", "Al 1.16 -3.25 -2.02", "Al -3.47 -0.02 -1.98"]}}, "run_times": ["r²SCAN relaxation of the host alone in the dipole's cell, with a search for lower electronic states, in our DFT code (576 atoms): 31 s on one H100.", "a search of a defect's sites and shapes, with the learned potential PET-MAD, 2 runs (576 atoms): 162 to 404 s each on 16 vCPUs (AMD EPYC 9755, Intel Xeon).", "r²SCAN relaxation of the defect in the dipole's cell, with a search for lower electronic states, in our DFT code, 26 runs (576 atoms): 32 to 242 s each on one H100.", "relaxations with a learned potential, and not DFT, 7 runs (576 atoms): 3 to 9 s each on one shared H100.", "r²SCAN relaxation of the host after the guest has left, in the dipole's cell, with a search for lower electronic states, in our DFT code, 6 runs (576 atoms): 34 to 49 s each on one H100.", "HSE06 single point of the defect in the dipole's cell, with a search for lower electronic states, in our DFT code, 3 runs (576 atoms): 51 to 57 s each on one H100.", "HSE06 single point of the host alone in the dipole's cell, with a search for lower electronic states, in our DFT code (576 atoms): 49 s on one H100.", "r²SCAN relaxation of carriers that the clean core traps, in the dipole's cell, with a search for lower electronic states, in our DFT code, 6 runs (576 atoms): 59 to 169 s each on one H100.", "HSE06 single point of carriers that the clean core traps, in the dipole's cell, with a search for lower electronic states, in our DFT code, 3 runs (576 atoms): 52 to 53 s each on one H100.", "dielectric-dependent r²SCAN hybrid single point of the defect in the dipole's cell, with a search for lower electronic states, in our DFT code (576 atoms): 83 s on one H100.", "dielectric-dependent r²SCAN hybrid single point of the host alone in the dipole's cell, with a search for lower electronic states, in our DFT code (576 atoms): 70 s on one H100.", "r²SCAN relaxation of the host alone in the perfect supercell, with a search for lower electronic states, in our DFT code (576 atoms): 24 s on one H100.", "r²SCAN relaxation of the defect in the perfect supercell, with a search for lower electronic states, in our DFT code, 6 runs (576 atoms): 28 to 52 s each on one H100.", "HSE06 single point of the defect in the perfect supercell, with a search for lower electronic states, in our DFT code, 2 runs (576 atoms): 50 to 63 s each on one H100.", "HSE06 single point of the host alone in the perfect supercell, with a search for lower electronic states, in our DFT code (576 atoms): 50 s on one H100.", "dielectric-dependent r²SCAN hybrid single point of the defect in the perfect supercell, with a search for lower electronic states, in our DFT code (576 atoms): 72 s on one H100.", "dielectric-dependent r²SCAN hybrid single point of the host alone in the perfect supercell, with a search for lower electronic states, in our DFT code (576 atoms): 72 s on one H100."]}